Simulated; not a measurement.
{"formula": "Sr3YS4", "space_group": "Cmmm", "property": "plasma frequency and Fermi velocity", "method": {"name": "r²SCAN+rVV10", "program": "The DFT code and BoltzTraP2 26.3.1", "known_error": "In our tests on 28 metals, its plasma frequencies missed the measured ones by 13% in the median and were mostly too high, most of all in the magnets Fe and FeSn, at 1.7 and 2.6 times the measured."}, "notes": ["BoltzTraP2 interpolated the bands from 432 irreducible k-points. The sums over the Fermi surface are at 300 K, without spin–orbit coupling. The plasma frequency is Drude's, unscreened. All electrons are taken to have one mean free path λ, which isn't calculated. Correlations that make electrons heavier are left out."], "structure": {"cell": {"a": 8.324, "b": 11.719, "c": 4.127}, "sites": [["Sr", "2a", 0, 0, 0], ["Sr", "4f", 0.25, 0.25, 0.5], ["Y", "2b", 0.5, 0, 0], ["S", "4h", 0.2659, 0, 0.5], ["S", "4i", 0, 0.2597, 0]], "relaxed_in": "r²SCAN+rVV10", "starting_structure": "a calculated one from the Alexandria database"}, "values": {"plasma_frequency_eV": 3.42, "rms_fermi_velocity_1e5_m_per_s": 6.93, "resistivity_times_mean_free_path_1e-16_ohm_m2": 29.4, "lowest_plasma_frequency_eV": 3.2, "highest_plasma_frequency_eV": 3.62, "resistivity_times_mean_free_path_along_best_axis_1e-16_ohm_m2": 27.0, "resistivity_times_mean_free_path_along_worst_axis_1e-16_ohm_m2": 33.9}, "ground_state": {"method": "r²SCAN+rVV10", "program": "dft", "energy_above_hull_meV_per_atom": 36, "magnetic_order": "none"}, "notes_on_the_results": {"notes": ["The plasma frequency is 3.62 eV along c, 3.42 along a and 3.20 along b, with a root mean square of 3.42. On their own k-mesh, these sums have 0.23 states per eV and atom at the Fermi level.", "The resistivity times λ is 27.0 × 10⁻¹⁶ Ω m² along c, 28.1 along a and 33.9 along b, with a harmonic mean of 29.4."]}, "run_times": {"this_property": ["r²SCAN+rVV10 single point with band energies, 5 runs (8 atoms, 240 k-points): from 7 s (bands at 74 k-points) to 12 s (bands at 320 k-points) on 16 vCPUs (AMD EPYC), summing to 50 s.", "BoltzTraP2, band interpolation and Boltzmann transport, 3 runs (8 atoms, 2 bands): from 4 s (74 irreducible k-points) to 5 s (432 irreducible k-points) on 4 vCPUs (AMD EPYC), summing to 13 s.", "Together these used 14 vCPU-minutes."]}}